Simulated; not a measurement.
{"formula": "Na2OsO4", "space_group": "P-62m", "property": "surface energy and band edges", "of": {"face": "(2 1 -3 0)", "terminations": ["O, with Na (out of NaOs) at 0.12 Å, O at 0.48 Å, O (out of NaO2) at 0.91 Å, NaOs at 1.17 Å and O at 1.58 Å beneath it as cut", "O, with NaO (out of NaO2) at 0.52 Å, O at 0.67 Å, Na at 1.20 Å, Os (out of NaOs) at 1.31 Å and O at 1.94 Å beneath it as cut"]}, "method": {"name": "r²SCAN on a slab, with HSE06 for the band edges that are marked so", "program": "dft", "known_error": "In our tests on ten faces, ionisation energies were on average 0.4 eV off in HSE06 and 0.8 in r²SCAN, and up to 1.1 and 1.7 too low (MgO), and seven faces' affinities 0.3 and 0.4 eV off on average, and up to 0.9 and 1.2; the surface energy is untested."}, "notes": ["The cut isn't flat, but goes round some atoms.", "The cut breaks 29.0 Na–O (2.26 to 2.77 Å) bonds per nm², for the two new faces together.", "The slab's two sides differ, so its energy and stress are their means, and any pair of numbers is in the order of the terminations.", "The slab is bare and stoichiometric. A learned potential (PET-OMat) chose its cut and starting positions, from which r²SCAN relaxed it, with its middle held. A reconstruction may have been missed.", "The values leave out spin–orbit coupling.", "The remaining notes are on the crystal's structure and ground state.", "A real form can lie above another if it is made at high pressure or temperature. DFT can also misrank two forms, as r²SCAN puts rutile above anatase, and hcp Co above bcc."], "caution": "Some of these results are doubtful; see the notes after them.", "values": {"mean_surface_energy_J_per_m2": 0.52, "ionisation_energy_eV": [4.59, 4.27], "electron_affinity_eV": [4.07, 3.75], "ionisation_energy_hse06_eV": [5.93, 5.43], "electron_affinity_hse06_eV": [4.16, 3.66], "mean_tensile_surface_stress_averaged_over_directions_N_per_m": 0.3, "outer_atoms_move_out_from_slab_middle_A": [{"O": -0.05}, {"O": -0.02}]}, "structure": {"cell": {"a": 9.495, "c": 3.159}, "sites": [["Na", "1a", 0, 0, 0], ["Na", "2d", "1/3", "2/3", 0.5], ["Na", "3g", 0.3049, 0, 0.5], ["Os", "3f", 0.6703, 0, 0], ["O", "3g", 0.5425, 0, 0.5], ["O", "3g", 0.8064, 0, 0.5], ["O", "6j", 0.2159, 0.4325, 0]], "relaxed_in": "r²SCAN", "starting_structure": "a calculated one from the Materials Project", "slab": {"atoms": 126, "thickness_A": 18.6, "surface_cell": {"a": 3.16, "b": 25.12, "gamma": 90.0}}}, "ground_state": {"method": "r²SCAN", "program": "dft", "energy_above_hull_meV_per_atom": 10, "magnetic_order": "none"}, "notes_on_the_results": {"notes": ["The slab has a gap of at most 0.2 eV, because its faces have states of their own or charge passes between them. Moments or a larger reconstruction could widen the gap and lower the energy.", "The band edges in HSE06 rest on its gap for the crystal, of 1.77 eV. In our tests on eight semiconductors of Ru or Ir, HSE06's gaps were 0.3 eV wider than measured on average, and r²SCAN's were the nearer in six.", "HSE06 was run on a mesh that is coarse for a slab with no gap, so its band edges are less sure.", "HSE06 changes the step in potential across the face by 0.4 eV, far more than usual, so its band edges are less sure.", "The remaining notes are on the crystal's structure and ground state.", "The crystal lies 10 meV per atom above another structure of this formula, one built by analogy with a form of Na₂UO₄, in space group Pba2.", "At its size, the gap in r²SCAN is typically 20 to 40% too narrow, by our tests, and can be under half the real one."]}, "run_times": {"this_property": ["The learned potential PET-OMat, first guess at the structure, which DFT may not use (21 atoms): 10 s on 4 vCPUs (AMD EPYC).", "The learned potential PET-OMat, screening and relaxations of candidate slabs, 3 runs (at most 128 atoms): from 2.0 min (1 face) to 7.9 min (9 faces) on 16 vCPUs (AMD EPYC), summing to 16 min.", "r²SCAN relaxation in a fixed cell, 7 runs (cell with vacuum): from 37 s (63 atoms, 21 k-points, 5 steps) to 11 min (126 atoms, 24 k-points, 6 steps) on 16 vCPUs (Intel Xeon), summing to 21 min.", "r²SCAN single point, 13 runs: from 20 s (21 atoms, 1,134 k-points) to 9.8 min (126 atoms, 54 k-points, cell with vacuum) on 16 vCPUs, summing to 41 min.", "r²SCAN single point, 5 runs: from 38 s (42 atoms, 12 k-points, cell with vacuum) to 77 s (21 atoms, 198 k-points) on 4 vCPUs (Intel Xeon), summing to 4.5 min.", "r²SCAN single point with band energies, 3 runs (cell with vacuum): from 82 s (63 atoms, 27 k-points, bands at 23 k-points) to 11 min (126 atoms, 54 k-points, bands at 16 k-points) on 16 vCPUs (Intel Xeon), summing to 16 min.", "r²SCAN single point with band energies (21 atoms, 81 k-points, bands at 1 k-point): 23 s on 4 vCPUs (Intel Xeon).", "HSE06 single point with band energies (21 atoms, 81 k-points, bands at 2 k-points): 35 s on 16 vCPUs (AMD EPYC).", "HSE06 single point, 3 runs (cell with vacuum): from 51 s (42 atoms, 12 k-points) to 5.8 min (84 atoms, 7 k-points) on 16 vCPUs, summing to 7.6 min.", "Together these used 27 vCPU-hours.", "These runs were for 3 cuts of its faces together."]}}